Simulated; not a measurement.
{"formula": "Ba2BiPtO6", "space_group": "Fm-3m", "property": "electric field gradients and quadrupole couplings", "method": {"name": "r²SCAN", "program": "dft", "known_error": "In our tests on 74 crystals, none a known magnet or with a U, 83 quadrupole couplings lay typically 10% from the measured ones, but small ones can be far off, and in four salts with nearly degenerate d orbitals Fe's Mössbauer splittings were mostly 1.6 to 3 times too large."}, "notes": ["The gradients are for atoms at rest. Vzz is the tensor's principal value of largest size. A coupling is the size of eQVzz/h, for the isotope's tabulated quadrupole moment Q (Stone, IAEA, INDC(NDS)-0833, 2021).", "Spin–orbit coupling is left out, which can move the gradients at and beside Bi and Pt. In our tests it moved some heavy elements' by next to nothing, and Bi's in Bi₂Se₃ by over half.", "The gradients are those of the magnetic state, whose order, uneven filling of the orbitals or slight distortion can give a site a gradient or an asymmetry that the structure's symmetry forbids. Where it makes a site's atoms differ, the largest is given. An NQR line leaves out the hyperfine field of that order, which would split it.", "The remaining notes are on the crystal's structure and ground state.", "Without a U, r²SCAN can turn an insulating oxide or halide with moments into a metal.", "r²SCAN can give a metal moments that are too large, or that the real one lacks, and can choose the wrong order."], "caution": "The crystal's structure or ground state is in some doubt; see the notes after the results.", "structure": {"cell": {"a": 8.438}, "sites": [["Ba", "8c", 0.25, 0.25, 0.25], ["Bi", "4a", 0, 0, 0], ["Pt", "4b", 0.5, 0.5, 0.5], ["O", "24e", 0.2611, 0, 0]], "relaxed_in": "r²SCAN", "starting_structure": "a calculated one from the Open Quantum Materials Database"}, "values": {"sites": {"Ba": {"Vzz_1e21_V_per_m2": 0.0}, "Bi": {"Vzz_1e21_V_per_m2": 0.0}, "Pt": {"Vzz_1e21_V_per_m2": 0.0}, "O": {"Vzz_1e21_V_per_m2": 14.7, "asymmetry": 0.0, "Vzz_axis": "along ⟨100⟩ (along its bonds to Bi and Pt)", "isotope": "17O", "quadrupole_coupling_size_MHz": 9.1, "highest_NQR_line_MHz": 2.73}}}, "ground_state": {"method": "r²SCAN", "program": "dft", "energy_above_hull_meV_per_atom": 64, "magnetic_order": "ferromagnetic"}, "notes_on_the_results": {"notes": ["Among the atoms of O, Vzz lies along 3 different directions.", "By Löwdin's projections, O's p orbital along the axis of Vzz holds 1.42 electrons, and the two across it 1.78 each on average. These counts move charge from anions to cations, so they compare only between sites with like neighbours, and to about 0.03 electron. In our tests such counts followed large changes of a gradient, but not always those of about 10%.", "The remaining notes are on the crystal's structure and ground state.", "Spin–orbit coupling takes the ground state's density of states at the Fermi level from 0.55 to 0.71 per eV per atom. So large a change may come from a sharp peak, and is then unreliable.", "Spin–orbit coupling takes the ground state's largest spin moment from 0.22 to 0.05 μB."]}, "run_times": {"this_property": ["r²SCAN single point with electric field gradients, 2 runs (10 atoms, spin-polarised): 16 s (11×11×11 k-mesh) and 23 s (14×14×14 k-mesh) on 16 vCPUs (AMD EPYC).", "r²SCAN single point (10 atoms, 9×9×9 k-mesh, spin-polarised): 25 s on 4 vCPUs (AMD EPYC).", "Together these used 12 vCPU-minutes."]}}